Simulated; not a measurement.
{"formula": "Th3P4", "space_group": "I-43d", "property": "Seebeck coefficient against doping and temperature", "of": {"carriers": "electrons"}, "method": {"name": "Boltzmann equation at a constant relaxation time, on HSE06's bands with spin–orbit coupling, as our own script fitted them to its levels and r²SCAN's", "program": "The DFT code and BoltzTraP2 26.3.1", "known_error": "In our tests on 16 doped crystals with gaps under 1 eV in r²SCAN, it missed 66 measured coefficients by 20 μV/K in the median, and nine in ten by under 70."}, "notes": ["BoltzTraP2 interpolated the bands from 104 k-points that symmetry leaves distinct, and misses further points near the edges by about 2 meV.", "The undoped values hang on the gap, and the coefficient above all on the assumption that electrons and holes have the same relaxation time. At 300 K they hold only for a perfect crystal, since a real one's defects can outnumber so few carriers. At 300 K the coefficient can be tens of μV/K off, since the sums count no state over 18 kT from the Fermi level.", "Each mass is that of one parabolic band with as many electrons and the same conductivity or Seebeck coefficient. Those are of the electrons alone, and count the undoped crystal's own among them.", "While one sign of carrier conducts, the coefficient depends on how the relaxation time changes with energy, and not on its length. The second set of values has scattering in proportion to the density of states, which in doped crystals missed measurements by more, nearly always falling short, and sometimes had the wrong sign.", "Doping only moves the Fermi level in the static crystal's bands, which is crude at 10²¹ per cm³. Phonon drag and polarons are left out, and whether the crystal can be so doped or so heated isn't calculated.", "The remaining notes are on the crystal's structure and ground state.", "With spin–orbit coupling a gap in r²SCAN is usually too narrow, so it needn't be nearer the real one than the gap without."], "caution": "Some of these results are doubtful; see the notes after them.", "values": {"net_doping_per_cm3": [1e+18, 1e+19, 1e+20, 1e+21], "seebeck_coefficient_microvolt_per_K": {"300 K": [-394, -204, -66, -21], "600 K": [-411, -291, -122, -49], "900 K": [-140, -275, -170, -81]}, "seebeck_coefficient_with_scattering_by_density_of_states_microvolt_per_K": {"300 K": [-343, -157, -33, 15], "600 K": [-412, -235, -68, 24], "900 K": [-310, -264, -102, 20]}, "conductivity_over_relaxation_time_1e18_per_ohm_m_s": {"300 K": [0.091, 0.9, 7.9, 39], "600 K": [0.098, 0.82, 7.3, 38], "900 K": [0.5, 0.9, 6.6, 37]}, "undoped_seebeck_coefficient_microvolt_per_K": {"300 K": -226, "600 K": -146, "900 K": -104}, "undoped_seebeck_coefficient_with_scattering_by_density_of_states_microvolt_per_K": {"300 K": -833, "600 K": -455, "900 K": -312}, "undoped_conductivity_over_relaxation_time_1e18_per_ohm_m_s": {"300 K": 7.9e-05, "600 K": 0.046, "900 K": 0.48}, "undoped_carriers_of_each_sign_per_cm3": {"300 K": 550000000000000.0, "600 K": 3.7e+17, "900 K": 4.5e+18}, "fermi_level_above_the_conduction_band_bottom_eV": {"300 K": [-0.05, 0.02, 0.15, 0.5], "600 K": [-0.16, -0.04, 0.13, 0.48], "900 K": [-0.18, -0.11, 0.1, 0.45]}, "conductivity_mass_in_electron_masses": {"300 K": [0.31, 0.31, 0.36, 0.72], "600 K": [0.34, 0.34, 0.38, 0.73], "900 K": [0.39, 0.39, 0.43, 0.76]}, "seebeck_mass_in_electron_masses": {"300 K": [0.46, 0.46, 0.48, 0.69], "600 K": [0.47, 0.48, 0.49, 0.83], "900 K": [0.5, 0.51, 0.53, 0.94]}, "highest_power_factor_over_relaxation_time_1e10_W_per_m_K2_s": {"300 K": 4.2, "600 K": 11, "900 K": 24}, "doping_at_that_power_factor_per_cm3": {"300 K": 3e+19, "600 K": 7e+19, "900 K": 1e+21}, "seebeck_coefficient_at_that_power_factor_microvolt_per_K": {"300 K": -136, "600 K": -143, "900 K": -81}, "with_a_coefficient_of_at_least_100_microvolt_per_K": {"highest_power_factor_over_relaxation_time_1e10_W_per_m_K2_s": {"900 K": 20}, "doping_at_that_power_factor_per_cm3": {"900 K": 2e+20}, "seebeck_coefficient_at_that_power_factor_microvolt_per_K": {"900 K": -134}}, "gap_of_these_bands_eV": 0.55}, "structure": {"cell": {"a": 8.674}, "sites": [["Th", "12a", 0.375, 0, 0.25], ["P", "16c", 0.078, 0.078, 0.078]], "relaxed_in": "r²SCAN", "starting_structure": "a measured one from the Crystallography Open Database"}, "ground_state": {"method": "r²SCAN", "program": "dft", "energy_above_hull_meV_per_atom": 0, "magnetic_order": "none"}, "notes_on_the_results": {"notes": ["The bands are r²SCAN's, corrected by a fit to HSE06's own levels at 34 k-points. Near the edges the fit misses a point that is left out of it by about 2 meV, on average.", "The bands have a gap of 0.55 eV, against a gap of 0.43 eV in r²SCAN with spin–orbit coupling. HSE06 places f bands only roughly, so these results would be unreliable if the narrow f bands of Th lay near a band edge, which this calculation doesn't tell.", "Within 0.3 eV of their bottom, the conduction bands have minima at Γ (one valley, shared by 2 bands).", "The undoped crystal's own electrons and holes change the coefficient by 10 μV/K or more up to 10¹⁸ per cm³ at 600 K and up to 10¹⁹ at 900 K, and the second set's often at heavier doping and lower temperature too. Those values hang on the gap, and on giving electrons and holes the same relaxation time.", "The highest power factor is sought among the dopings of 10¹⁷ to 10²¹ per cm³ that give the coefficient the carriers' own sign, and leave the Fermi level within 0.5 eV of the gap. At 900 K it is still rising at one of those limits. At 900 K its coefficient is under 100 μV/K in size, so the carriers' own conduction of heat would leave a poor thermoelectric.", "The remaining notes are on the crystal's structure and ground state.", "At its size, the gap in r²SCAN is typically 20 to 40% too narrow, by our tests, and can be under half the real one."]}, "run_times": {"this_property": ["r²SCAN+SOC single point with band energies, 5 runs (14 atoms, 4×4×4 k-mesh): from 10 s (bands at 8 k-points) to 85 s (bands at 56 k-points) on 16 vCPUs, summing to 2.5 min.", "Gaussian-process model of a hybrid's correction to the bands, 3 runs: 2 s each on 4 vCPUs (AMD EPYC), summing to 6 s.", "HSE06+SOC single point with band energies, 3 runs (14 atoms, 3×3×3 k-mesh, light settings): from 87 s (bands at 9 k-points) to 4.1 min (bands at 12 k-points) on 32 vCPUs, summing to 8.4 min.", "BoltzTraP2, band interpolation and Boltzmann transport (14 atoms, 24 bands, 104 irreducible k-points): 10 s on 4 vCPUs (AMD EPYC).", "BoltzTraP2, band interpolation and search for valleys (14 atoms, 24 bands, 104 irreducible k-points): 8 s on 4 vCPUs (AMD EPYC).", "Together these used 5.2 vCPU-hours."]}}